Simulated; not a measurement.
{"formula": "NaBeAs", "space_group": "P6_3/mmc", "property": "surface energy and band edges", "of": {"face": "(0 0 0 1)", "termination": "half a plane of Na, with BeAs at 2.22 Å beneath it as cut"}, "method": {"name": "r²SCAN on a slab, with HSE06 for the band edges that are marked so", "program": "our DFT code", "known_error": "In our tests on ten faces, ionisation energies were on average 0.4 eV off in HSE06 and 0.8 in r²SCAN, and up to 1.1 and 1.7 too low (MgO), and seven faces' affinities 0.3 and 0.4 eV off on average, and up to 0.9 and 1.2; the surface energy is untested."}, "notes": ["The band edges are the crystal's own, and leave out the face's states in the gap.", "The cut leaves half of one plane on each side, and a face that ends in a whole plane can have very different values.", "The slab is bare and stoichiometric. A learned potential (PET-OMat) chose its cut and starting positions, from which r²SCAN relaxed it, with its middle held. A reconstruction may have been missed.", "The remaining notes are on the crystal's structure and ground state.", "The gap in r²SCAN is typically 20 to 30% too narrow, by our tests."], "caution": "Some of these results are doubtful; see the notes after them.", "values": {"surface_energy_J_per_m2": 0.6, "ionisation_energy_eV": 1.85, "electron_affinity_eV": 0.19, "ionisation_energy_hse06_eV": 2.17, "electron_affinity_hse06_eV": 0.19, "gap_at_face_eV": 0.95, "empty_surface_states_below_conduction_bottom_eV": 0.71, "tensile_surface_stress_averaged_over_directions_N_per_m": -0.4, "outer_atoms_move_out_from_slab_middle_A": {"Na": -0.39}}, "structure": {"cell": {"a": 3.814, "c": 8.888}, "sites": [["Na", "2a", 0, 0, 0], ["Be", "2c", "1/3", "2/3", 0.25], ["As", "2d", "1/3", "2/3", 0.75]], "relaxed_in": "r²SCAN", "starting_structure": "a measured one from the Crystallography Open Database", "slab": {"atoms": 36, "thickness_A": 26.7, "surface_cell": {"a": 3.81, "b": 6.61, "gamma": 90.0}}}, "ground_state": {"method": "r²SCAN", "program": "our DFT code", "energy_above_hull_meV_per_atom": 0, "magnetic_order": "none"}, "notes_on_the_results": {"notes": ["The lowest of the face's empty states lies only 0.90 eV under the vacuum level, and so may reach well outside the face.", "The cut breaks 23.8 Na–As (3.13 Å) bonds per nm², besides 23.8 Na–Be (3.13 Å) and 15.9 Na–Na (3.81 Å) contacts, for the two new faces together.", "The remaining notes are on the crystal's structure and ground state.", "An estimate puts this formula's other structure higher. It rests on a stored DFT result in VASP's r²SCAN, shifted by a fit to the scale of our DFT code's r²SCAN. Only the shift depends on a structure that a learned potential relaxed."]}, "run_times": {"this_property": ["The learned potential PET-OMat, first guess at the structure, which DFT may not use (6 atoms): 6 s on 4 vCPUs (AMD EPYC).", "The learned potential PET-OMat, screening and relaxations of candidate slabs, 3 runs (at most 128 atoms): from 44 s (1 face) to 3.2 min (13 faces) on 16 vCPUs (Intel Xeon), summing to 4.7 min.", "Our DFT code, r²SCAN relaxation in a fixed cell, 8 runs (cell with vacuum): from 7 s (24 atoms, 15 k-points, 4 steps) to 31 s (72 atoms, 6 k-points, 4 steps) on 16 vCPUs (AMD EPYC), summing to 2.4 min.", "Our DFT code, r²SCAN single point, 6 runs (cell with vacuum): from 12 s (24 atoms, 40 k-points) to 32 s (72 atoms, 8 k-points) on 16 vCPUs (AMD EPYC), summing to 2.0 min.", "Our DFT code, r²SCAN single point, 9 runs: from 6 s (6 atoms, 144 k-points) to 38 s (30 atoms, 18 k-points, cell with vacuum) on 4 vCPUs (AMD EPYC), summing to 3.2 min.", "Our DFT code, r²SCAN single point with band energies, 4 runs (cell with vacuum): from 21 s (36 atoms, 40 k-points, bands at 26 k-points) to 59 s (72 atoms, 8 k-points, bands at 14 k-points) on 16 vCPUs (AMD EPYC), summing to 2.9 min.", "Our DFT code, r²SCAN single point with band energies (6 atoms, 108 k-points, bands at 1 k-point): 5 s on 4 vCPUs (AMD EPYC).", "Our DFT code, HSE06 single point with band energies (6 atoms, 108 k-points, bands at 6 k-points): 11 s on 16 vCPUs (AMD EPYC).", "Our DFT code, HSE06 single point, 4 runs (cell with vacuum): from 33 s (24 atoms, 15 k-points) to 78 s (48 atoms, 4 k-points) on 16 vCPUs (AMD EPYC), summing to 3.0 min.", "Together these used 4.3 vCPU-hours.", "These runs were for 4 cuts of its faces together."]}}